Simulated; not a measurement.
{"step": "RhF2* → RhF* + F*", "face": "RhAl(110)", "about": "Part of a network of reactions for the thermal atomic layer deposition of RhAl on itself. The slab was cut from the crystal at rev-vdW-DF2's lattice (a = 2.990 Å), and is 6.4 Å thick, with its lowest 50% of atoms held and Al and Rh outermost. In rev-vdW-DF2 it had the lowest surface energy of 8 endings of 5 low-index faces that aren't polar, each in its smallest cell, at chemical potentials midway between those of the film's equilibria with its two neighbouring solids. In rev-vdW-DF2's tests of this slab with Cl, CO and an adatom, a finer k-mesh than the energies' moved an energy of adsorption by up to 0.04 eV (2.3%), a wider cell (where the site was the same) by 0.009 eV (0.5%), and more held layers by 0.06 eV (3.7%), where the percentages are of those energies' mean size.", "method": "Plane-wave PAW DFT in our DFT code. rev-vdW-DF2 made the structures and vibrations, from starts that learned potentials proposed, and r²SCAN+rVV10, optB88-vdW and RPBE are single points on those structures. optB88-vdW is close kin to rev-vdW-DF2, so their agreement shows little, and RPBE has no dispersion, so it binds large fragments too weakly. A star marks what is adsorbed. Each fragment is alone in its cell on a clean face, where a film that grows is crowded and rough. Energies are electronic, with no zero-point energy unless they say so. The slab is Al32Rh32, with its lowest 32 atoms held, in a cell of 1.01 nm² by 22.5 Å, with a dipole correction. Its k-mesh is 2×2 shifted for structures and 3×3 for energies, which are extrapolated from a Gaussian smearing of 0.2 eV. Each energy had a search for lower electronic states. rev-vdW-DF2's also tested for a magnet, and the other methods have spin only where it found one. Wavenumbers are with the slab held still, so by the reduced mass the stretch of a bond to one of its atoms is too low, by up to about half where that atom is much the lighter. Reactants and products are each at their lowest found, and apart, from runs that aren't among those timed here. Atoms count as bonded within 1.22 times the sum of their covalent radii plus 0.1 Å, and hollows of different stacking aren't told apart.", "search": "The learned potential PET-MAD began 18 scans and 40 guesses with the bonds half made, and refined the lowest, which it also tried at 24 other places. Another learned potential climbed from 32 copies of the lowest tops. A second search began from a low pose of RhF2* that DFT had relaxed, and DFT also tried pulling that apart. DFT tried 3 of the lowest paths, and a lower one may exist. Moves between sites and conformers are taken to be faster than the step. One calculator jumped between all these structures, which is the likely cause of any warning on its trajectory's energy.", "known_errors": ["Against 15 barriers of small molecules on Ru, Rh, Ir and NiAl, derived from measurements (three are those of functionals that match molecular beams, one of them RPBE), the mean absolute error was 0.41 eV (46% of the mean size) in rev-vdW-DF2, 0.50 (55%) in r²SCAN+rVV10, 0.35 (39%) in optB88-vdW and 0.16 (18%) in RPBE. On average rev-vdW-DF2 put the 7 from the gas 0.56 eV (77%) too low, the 5 splittings on the surface 0.29 eV (31%) too low and the 3 recombinations 0.28 eV (22%) too high. In rev-vdW-DF2, 29 differences between them of over 0.2 eV (0.87 on average) were 58% off, and 86% had the right sign. So rev-vdW-DF2 missed our pass mark (0.2 eV and 25%, with differences under 50% off and 85% right in sign). RPBE met it. Trends between faces are barely tested. No measured case had a halogen, a precursor or a large ligand, or was on Mo or a silicide.", "In all 26 whole reactions that were checked against tabulated enthalpies (of metal halides, carbonyls and RuO₄), all four methods put the way from the gaseous precursor to the film too far uphill, by a mean 1.6 to 1.9 eV a molecule (47% to 57% of the mean size). Their spread doesn't show this error, and how it's shared among the steps is unknown.", "A random 162 steps were searched again on PET-MAD alone, about three times as hard and from another seed. In rev-vdW-DF2 its top was over 0.1 eV lower (about 14% of a typical barrier) in 24, and that much higher in 11. Only 10 of the lower ones were converged saddles that lead to the products, and those were at most 0.5 eV lower.", "As a test of the program alone, VASP made r²SCAN+rVV10 single points on the same structures for 1099 steps of smaller fragments without spin. Its barriers differed from our DFT code's by a mean 0.004 eV (0.6% of their mean size), and by at most 0.03."], "outcome": "The top is a saddle that was converged on DFT's forces, with a negative curvature along its mode. DFT relaxations from its two sides gave the structures before and after it. Those could stop at 0.05 eV/Å, so either may be a shelf and no true minimum.", "top_above_the_reactants_eV": {"rev-vdW-DF2": 0.46, "r²SCAN+rVV10": 0.61, "optB88-vdW": 0.39, "RPBE": 0.42, "range": "0.22 eV, 47% of their mean size (0.22 eV without RPBE)"}, "reaction_energy_eV": {"rev-vdW-DF2": 0.16, "r²SCAN+rVV10": 0.25, "optB88-vdW": 0.19, "RPBE": -0.01, "range": "0.26 eV, 170% of their mean size (0.09 eV without RPBE)", "signs": "too near zero to tell"}, "rates": {"about": "By transition-state theory, at kT/h over the highest in free energy of the top and the two sides, with no tunnelling, diffusion or count of equivalent paths. Where two fragments meet, a constant is per site, and is to be multiplied by both coverages. The adsorbate's atoms vibrate harmonically on a rigid slab, with imaginary modes and those under 50 cm⁻¹ raised to that, which understates the entropy of what is loosely bound.", "°C": [200, 300, 400], "forward": {"rev-vdW-DF2_zero_point_change_to_the_top_eV": -0.04, "rev-vdW-DF2_prefactor_over_the_top_at_300_°C_per_s": "1.6e+13", "log10_rate_constant_per_s": {"rev-vdW-DF2": [8.6, 9.5, 10.1], "r²SCAN+rVV10": [7.0, 8.2, 8.9], "optB88-vdW": [9.4, 10.1, 10.6], "RPBE": [9.1, 9.8, 10.4], "range": [2.4, 1.9, 1.7], "range_without_RPBE": [2.4, 1.9, 1.7]}}, "backward": {"rev-vdW-DF2_zero_point_change_to_the_top_eV": -0.01, "rev-vdW-DF2_prefactor_over_the_top_at_300_°C_per_s": "5.3e+11", "log10_rate_constant_per_s": {"rev-vdW-DF2": [8.6, 9.2, 9.6], "r²SCAN+rVV10": [7.9, 8.6, 9.1], "optB88-vdW": [9.6, 10.0, 10.3], "RPBE": [7.3, 8.1, 8.6], "range": [2.3, 1.9, 1.7], "range_without_RPBE": [1.7, 1.4, 1.2]}}}, "in_rev-vdW-DF2": {"apart": {"RhF2*": "Rh to 2 Al and 2 Rh; F to 1 Al (×2)", "RhF*": "Rh to 2 Al and 2 Rh", "F*": "F to 1 Al"}, "along_the_path": {"before": {"eV_against_the_top_on_the_structures_mesh": -0.04, "parting_Rh1–F2_Å": 2.18, "bonded": "Rh to 2 Al and 2 Rh; F to 1 Al (×2)"}, "top": {"eV_against_the_top_on_the_structures_mesh": 0.0, "parting_Rh1–F2_Å": 2.41, "bonded": "Rh to 2 Al and 2 Rh; F to 1 Al (×2)"}, "after": {"eV_against_the_top_on_the_structures_mesh": -0.21, "parting_Rh1–F2_Å": 2.99, "bonded": "Rh to 2 Al and 2 Rh; F to 1 Al (×2)"}}, "at_the_top": {"bonds_to_the_slab_Å": {"Rh1–Al(s)": [2.37, 3.08], "Rh1–Rh(s)": [2.48, 2.94], "F2–Al(s)": [1.76], "F3–Al(s)": [1.77]}, "own_bonds_Å": {"Rh1–F3": 2.29}, "bader_charge_e": -1.84, "bader_charges_e": {"Rh1": -0.15, "F2": -0.85, "F3": -0.84}, "work_function_eV": {"clean": 5.05, "with_it": 5.28}, "d_band_centre_of_the_bonded_atoms_when_clean_eV": -1.61, "largest_move_of_a_slab_atom_Å": 0.47, "wavenumbers_cm-1": "59i 61 104 115 140 171 183 436 453", "structure_Å": "Rh1 0.00 0.00 1.81; F2 2.23 -0.86 2.12; F3 -2.10 -0.87 2.04; Al(s) -0.80 1.33 0.01; Al(s) -2.44 -1.16 0.32; Rh(s) 0.18 -1.32 -0.29; Rh(s) 1.81 1.19 -0.19; Al(s) 2.71 -1.24 0.46"}}, "notes": ["Past the top further bonds part, to give Rh* + 2 F*, so the path doesn't end at the equation's products, and any backward rate follows only from detailed balance."], "run_times": ["a search for a fragment's poses with the learned potential PET-MAD (67 atoms): 298 s on 16 vCPUs (AMD EPYC).", "a search for a step's saddles with the learned potential PET-MAD, 2 runs (67 atoms): 598 to 833 s each on 16 vCPUs (AMD EPYC, Intel Xeon).", "rev-vdW-DF2 search for a saddle and its ends in our DFT code, with the learned potential PET-MAD choosing the steps, 4 runs (67 atoms): 330 to 3,467 s each on 16 vCPUs (AMD EPYC, Intel Xeon).", "rev-vdW-DF2 relaxation of a slab in our DFT code (64 atoms): 21 s on 16 vCPUs (AMD EPYC).", "rev-vdW-DF2 single point on a slab in our DFT code, with a search for lower electronic states, 3 runs (64 to 67 atoms): 12 to 436 s each on 16 vCPUs (AMD EPYC, Intel Xeon).", "r²SCAN+rVV10 single point on a slab in our DFT code, with a search for lower electronic states, 2 runs (64 to 67 atoms): 55 to 119 s each on 16 vCPUs (AMD EPYC).", "optB88-vdW single point on a slab in our DFT code, with a search for lower electronic states, 2 runs (64 to 67 atoms): 19 to 40 s each on 16 vCPUs (AMD EPYC, Intel Xeon).", "RPBE single point on a slab in our DFT code, with a search for lower electronic states, 2 runs (64 to 67 atoms): 16 to 27 s each on 16 vCPUs (AMD EPYC).", "searches for saddles and their ends with a learned potential, and not DFT (67 atoms): 6 s on one shared H100.", "rev-vdW-DF2 force constants of an adsorbate by finite differences in our DFT code (67 atoms): 305 s on 16 vCPUs (Intel Xeon)."]}